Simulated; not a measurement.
{"formula": "Cs3Rb3MnCl8", "space_group": "R-3m", "property": "Bader charges", "method": {"name": "r²SCAN+U+rVV10 (U = 1.7 eV on Mn), with Bader's analysis of the density", "program": "our DFT code", "known_error": "In our tests on over 100 crystals, our DFT code's and VASP's mean charges of an element differed by 0.01 e in the median, and by about 0.3 e at most, in perchlorates, where our DFT code's match a calculation with all the electrons."}, "notes": ["A Bader charge is not an oxidation state: in a salt it's usually smaller, and in an alloy it also counts how the atoms share the space.", "Our own script averages the atoms' charges, and gives any maximum of the density on a bond between two like atoms of a non-metal or metalloid to those atoms.", "The remaining notes are on the crystal's structure and ground state.", "In our tests on five chlorides and bromides, the gap in r²SCAN with a U was up to 1.5 eV too narrow.", "r²SCAN+U+rVV10 can choose the wrong magnetic order, or give one to a crystal that really has none."], "caution": "The crystal's structure or ground state is in some doubt; see the notes after the results.", "structure": {"cell": {"a": 9.168, "c": 23.548}, "sites": [["Cs", "9d", 0.5, 0, 0.5], ["Rb", "9e", 0.5, 0, 0], ["Mn", "3a", 0, 0, 0], ["Cl", "6c", 0, 0, 0.256], ["Cl", "18h", 0.1344, 0.8656, 0.0632]], "relaxed_in": "r²SCAN+U+rVV10 (U = 1.7 eV on Mn)", "starting_structure": "a calculated one from the Alexandria database"}, "values": {"mean_charges_e": {"Cs": 0.86, "Rb": 0.86, "Mn": 1.47, "Cl": -0.83}, "mean_basin_volumes_Å3": {"Cs": 38.3, "Rb": 28.3, "Mn": 11.9, "Cl": 35.8}}, "ground_state": {"method": "r²SCAN+U+rVV10", "program": "our DFT code", "energy_above_hull_meV_per_atom": 59, "magnetic_order": "ferromagnetic", "kind_of_order_is_decided_in_this_method": false}, "notes_on_the_results": {"notes": ["The basins leave out 13% of the cell, where the density is under 0.001 electrons per bohr³.", "The remaining notes are on the crystal's structure and ground state.", "The magnetic order is undecided, since the lowest states are too close to rank with confidence. The spins lie 9.2 Å or more apart and hardly couple, so they would be paramagnetic at all but the lowest temperatures.", "The gap depends on the order: in r²SCAN+U+rVV10 and on the same k-points, another state, with opposed spins and no net moment, has a gap that is 0.08 eV wider."]}, "run_times": {"this_property": ["Our DFT code, r²SCAN+U+rVV10 single point with Bader charges (15 atoms, 4×4×4 k-mesh, spin-polarised): 44 s on 16 vCPUs (Intel Xeon)."]}}